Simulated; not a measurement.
{"formula": "CsLiHfSe3", "space_group": "Cmcm", "property": "relaxed structure and formation energy", "method": {"name": "r²SCAN+rVV10", "program": "dft"}, "notes": ["A learned potential took the relaxation's first steps, and DFT finished it. No distortion of lower symmetry was looked for, except any that an order of spins or orbitals brings, so the crystal may be unstable against one.", "The values with spin–orbit coupling rest on a further run, with no atom moved. All the others leave it out.", "The hull is built from a list of measured and predicted phases of these elements, in the same method. Most of those were relaxed by a learned potential and then loosely by DFT, which in a few left the potential's cell as it was.", "In our tests the cohesive energies of 22 transition metals missed by 0.4 eV per atom on average, and a compound carries its elements' errors in proportion.", "A label such as Se1 counts that element's sites, in the structure's order.", "The formation energy is relative to bcc Cs, bcc Li, hcp Hf and trigonal Se.", "Our list of phases has no other structure of this formula, so none was compared.", "The gap in r²SCAN+rVV10 is typically 20 to 30% too narrow, by our tests.", "With spin–orbit coupling a gap in r²SCAN+rVV10 is usually too narrow, so it needn't be nearer the real one than the gap without."], "structure": {"cell": {"a": 3.937, "b": 15.591, "c": 10.401}, "sites": [["Cs", "4c", 0, 0.2596, 0.25], ["Li", "4c", 0, 0.5421, 0.25], ["Hf", "4a", 0, 0, 0], ["Se", "4c", 0, 0.9507, 0.25], ["Se", "8f", 0, 0.3851, 0.5418]], "relaxed_in": "r²SCAN+rVV10", "before_relaxation": {"source": "a calculated one from the Open Quantum Materials Database", "space_group": "Cmcm", "cell": {"a": 3.966, "b": 15.804, "c": 10.451}, "sites": [["Cs", "4c", 0, 0.2591, 0.25], ["Li", "4c", 0, 0.5416, 0.25], ["Hf", "4a", 0, 0, 0], ["Se", "4c", 0, 0.9504, 0.25], ["Se", "8f", 0, 0.3861, 0.5413]]}}, "values": {"formation_energy_eV_per_atom": -1.576, "energy_above_hull_meV_per_atom": 0, "cohesive_energy_eV_per_atom": 4.44, "band_gap_eV": 1.43, "gap_is_direct": false, "least_direct_gap_eV": 1.51, "density_g_per_cm3": 5.78, "volume_Å3_per_atom": 26.6, "magnetic_order": "none", "formation_energy_with_spin_orbit_eV_per_atom": -1.574, "band_gap_with_spin_orbit_eV": 1.32, "least_direct_gap_with_spin_orbit_eV": 1.4, "dimensions_of_bonding": 3, "is_polar": false, "nearest_neighbours_Å": {"Li–Se": 2.43, "Hf–Se": 2.7, "Cs–Se": 3.57}, "neighbours": {"Cs": "8 Se (2 at 3.57, 2 at 3.61 and 4 at 3.70 Å)", "Li": "4 Se (2 at 2.43 and 2 at 2.44 Å) [LiSe₄ tetrahedron, angles 106 to 125°]", "Hf": "6 Se (4 at 2.70 and 2 at 2.71 Å) [HfSe₆ octahedron, angles 86 to 94°]", "Se1": "2 Li at 2.43 Å (108° apart), 2 Hf at 2.71 Å and 2 Cs at 3.57 Å", "Se2": "1 Li at 2.44 Å, 2 Hf at 2.70 Å and 3 Cs (1 at 3.61 and 2 at 3.70 Å)"}, "shortest_distances_of_other_pairs_Å": {"Li–Hf": 3.33, "Cs–Li": 3.92, "Cs–Cs": 3.94, "Li–Li": 3.94, "Hf–Hf": 3.94}, "lowest_mixture_of_other_formulas": [{"formula": "Cs2HfSe3", "space_group": "Cmcm", "share_of_atoms": 0.5, "formation_energy_eV_per_atom": -1.623, "structure_is_by_analogy": true}, {"formula": "Li2HfSe3", "space_group": "C2/m", "share_of_atoms": 0.5, "formation_energy_eV_per_atom": -1.527, "structure_is_from": "Alexandria"}], "energy_above_that_mixture_meV_per_atom": -1}, "notes_on_the_results": {"notes": ["Through its 4 Se, Li shares edges with 4 Hf, and corners with 2 Li (Li–Se–Li 108°). Through its 6 Se, Hf shares edges with 4 Li and 2 Hf, and corners with 2 Hf (Hf–Se–Hf 147°). That count leaves out Cs.", "No moments survive from a start with parallel spins.", "The band gap is indirect, from Γ to the zone-boundary point k = (0.5, 0.5, 0). The least direct gap lies at Γ. Here k is in the reciprocal axes of the conventional cell."], "on_the_method": {"known_error": "On compounds with a large volume per atom in our tests, it missed measured formation enthalpies by 0.06 eV per atom and volumes by 1.7% on average. Its competing phases and elements may have used any of our builds. Put on one zero, their energies agreed within 0.13 meV per atom in nine of ten, but about one magnetic run in fifty ended in another state."}}, "run_times": {"relaxation_and_ground_state": ["The learned potential PET-MAD, first guess at the structure, which DFT may not use (12 atoms): 9 s on 4 vCPUs (AMD EPYC).", "r²SCAN+rVV10 single point, 3 runs (12 atoms): from 15 s (24 k-points) to 39 s (48 k-points, spin-polarised) on 4 vCPUs (Intel Xeon), summing to 76 s.", "r²SCAN+rVV10 relaxation (12 atoms, 48 k-points, 6 steps): 22 s on 16 vCPUs (Intel Xeon).", "r²SCAN+rVV10 single point with band energies, 2 runs (12 atoms, 48 k-points): 4 s (bands at 30 k-points) and 14 s (bands at 66 k-points) on 16 vCPUs.", "r²SCAN+rVV10+SOC single point with band energies, 2 runs (12 atoms, 24 k-points): 17 s (bands at 10 k-points) and 29 s (with a search for the band edges over many further k-points) on 16 vCPUs (Intel Xeon).", "Together these used 29 vCPU-minutes."]}}